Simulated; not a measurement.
{"property": "migration barrier, by several methods", "host": "ZrO2", "host_structure": "monoclinic", "defect": "interstitial Ge", "charge": 4, "unpaired_electrons": 0, "definition": "The highest point of the lowest path that was found on which the guest can travel without end in at least one direction, counted from the defect's lowest form (a form is a relaxed local minimum), at a fixed charge and spin. As for diffusion in equilibrium, the path needn't pass through that form, though a guest that starts there has to get out of it first. The guest may take a host atom's site while that atom stays beside it (within 3.3 Å for the lowest form, unless the path has a lower one, and about 4.7 Å on the way, or 0.3 Å more in the larger cell). It leaves out the energy to form the defect, and any trapping at others. That path is r²SCAN's, for travel within the (1 0 0) plane. A rough first look in r²SCAN tried the charges +4, +2 and 0. This one was taken as the lowest of those over part of the gap. It needn't be the stable one at a given Fermi level.", "in_every_method": "The structures are r²SCAN's, in fixed supercells on the host's r²SCAN lattice, and the other methods' values are at those. A method shares the doubts of those that it builds on. There is no zero-point, thermal or spin–orbit term, and the two functionals have no added dispersion term. The values are for supercells with no spin polarisation, and a state with opposite moments on two parts of the defect can be lower. A charged cell has a uniform background, and no correction, which would nearly cancel in a barrier.", "check_against_measurements": "The only measured barriers of interstitials in oxides were of H, Li and He in TiO₂, SnO₂ and In₂O₃. The methods agreed far better with each other than with those. The search can miss a lower form or path, which no later method would mend, and a measured barrier can include trapping or be along a harder direction.", "methods": [{"method": "r²SCAN", "program": "dft", "how": "Plane-wave PAW DFT, on the host's r²SCAN lattice, with the supercell fixed and all atoms free. Forms were relaxed from many starts and joined by climbing-image elastic bands, in r²SCAN at 420 eV, in 96 sites with one mean-value k-point. The search then went on from its low forms and hops in 240 sites with the Γ point. In all it took 138 relaxations and 123 bands in r²SCAN. r²SCAN's barrier is from single points on the deciding structures, at 520 eV with one mean-value k-point. Those runs were made earlier, and aren't among the times below.", "known_error": "It missed 5 measured barriers in oxides by 0.42 eV on average (at worst 1.16 too low).", "barrier_eV": 2.63}, {"method": "HSE06", "program": "dft", "how": "r²SCAN's value, plus the change from r²SCAN to HSE06 in self-consistent single points, in 96 sites at 520 eV with one mean-value k-point.", "known_error": "It missed 5 measured barriers in oxides by 0.44 eV on average (at worst 1.17 too low).", "barrier_eV": 2.69}, {"method": "RPA+ on r²SCAN's orbitals", "program": "dft", "how": "r²SCAN's value, plus the change from r²SCAN to exact exchange with random-phase correlation and a local short-range correction, evaluated once on r²SCAN's orbitals. That is for the whole cell of 96 sites at 500 eV, without the cores' correlation, at the one k-point (½, ½, 0).", "known_error": "It missed 5 measured barriers in oxides by 0.47 eV on average (at worst 1.16 too low). Another k-point moved its change by up to 0.24 eV in a test with a small gap, and by 0.03 or less in four others.", "barrier_eV": 2.73, "each_run_with_its_scf": ["28.4 minutes on 32 vCPUs, with 26 GiB", "31.3 minutes on 32 vCPUs, with 26 GiB"]}, {"method": "RPA+ on HSE06's orbitals", "program": "dft", "how": "HSE06's value, plus the change from HSE06 to exact exchange with random-phase correlation and a local short-range correction, evaluated once on HSE06's orbitals. That is for the whole cell of 96 sites at 500 eV, without the cores' correlation, at the one k-point (½, ½, 0).", "known_error": "It missed 5 measured barriers in oxides by 0.47 eV on average (at worst 1.16 too low). Other k-points moved its change by up to 0.05 eV in five hops in Si and Ge.", "barrier_eV": 2.75, "each_run_with_its_scf": ["36.5 minutes on 32 vCPUs, with 38 GiB", "39.9 minutes on 32 vCPUs, with 38 GiB"]}, {"method": "CCSD(T) embedded in RPA+", "program": "dft", "how": "The value in RPA+ on HSE06's orbitals, plus the change when coupled cluster with singles, doubles and perturbative triples replaces it for 58 electrons on and around 1 Ge and 6 O, in the same cell and at the same k-point. It keeps about 8 to 11 virtual natural orbitals for each occupied one, with an MP2 correction for more. The rest of the crystal stays in RPA+.", "known_error": "It missed 5 measured barriers in oxides by 0.46 eV on average (at worst 1.13 too low). A larger region or more virtual orbitals moved it by up to 0.03 eV in five simple closed-shell hops.", "barrier_eV": 2.78, "each_run_with_its_scf_and_rpa": ["82.5 minutes on 32 vCPUs, with 39 GiB", "80.5 minutes on 32 vCPUs, with 39 GiB"]}], "warnings_in_those_runs": {"correlation_precision": "With these settings, the correlated method runs partly below double precision."}, "structures": {"about": "r²SCAN's places in the smaller cell, in Å, of the atoms near the change, at the minimum and then at the saddle, where like atoms are paired by nearness. The saddle needn't lie beside the minimum, so the arrows needn't show a single hop, and an atom's periodic image may be nearer to the guest than the place that is shown. A star marks CCSD(T)'s region.", "unit_cell_ang": [[5.154, 0.0, 0.0], [0.0, 5.226, 0.0], [-0.872, 0.0, 5.259]], "supercell_ang": [[-1.744, 0.0, 10.518], [9.436, 0.0, 5.259], [-0.872, 10.451, 5.259]], "atoms": ["Ge* 0.00 0.00 0.00 → -0.22 1.05 0.29", "O* 0.39 0.59 1.70 → 0.48 0.42 1.71", "O* -1.68 0.78 0.10 → -1.93 0.89 0.16", "O* 0.82 1.42 -0.74 → 0.82 1.64 -0.96", "O* 0.22 -0.92 -1.55 → 0.13 -0.82 -1.47", "O* -0.20 -1.68 0.80 → -0.29 -2.06 0.97", "O* -0.15 3.25 0.85 → -0.21 2.85 0.91", "Zr -0.97 2.71 -1.09 → -1.08 2.88 -1.35", "Zr -1.73 -0.54 1.91 → -1.59 -0.72 1.83", "Zr 1.65 2.30 1.20 → 1.87 2.36 1.26", "Zr 2.30 0.01 -1.63 → 2.09 -0.08 -1.54", "O 2.62 -1.43 -0.08 → 2.63 -1.48 -0.04", "O -2.62 -1.55 0.06 → -2.61 -1.52 0.03", "Zr -1.06 -2.72 -1.02 → -0.95 -2.60 -1.00", "O -1.59 1.17 -2.44 → -1.64 1.22 -2.48"]}, "run_times": ["r²SCAN single point, in the DFT code, 2 runs (97 atoms): 7 to 12 s each on 16 vCPUs (AMD EPYC).", "HSE06 single point, in the DFT code, 2 runs (97 atoms): 52 to 60 s each on 16 vCPUs (AMD EPYC).", "RPA+ single point on r²SCAN's orbitals, in the DFT code, 2 runs (97 atoms): 1,703 to 1,880 s each on 32 vCPUs (AMD EPYC).", "RPA+ single point on HSE06's orbitals, in the DFT code, 2 runs (97 atoms): 2,192 to 2,395 s each on 32 vCPUs (AMD EPYC).", "CCSD(T) within RPA+ single point on HSE06's orbitals, in the DFT code, 2 runs (97 atoms): 4,834 to 4,948 s each on 32 vCPUs (AMD EPYC)."]}